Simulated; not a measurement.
{"formula": "Au2Ga2Sn", "space_group": "P6_3/mmc", "property": "plasma frequency and Fermi velocity", "method": {"name": "r²SCAN", "program": "The DFT code and BoltzTraP2 26.3.1", "known_error": "In our tests on 28 metals, its plasma frequencies missed the measured ones by 13% in the median and were mostly too high, most of all in the magnets Fe and FeSn, at 1.7 and 2.6 times the measured."}, "notes": ["BoltzTraP2 interpolated the bands from 546 irreducible k-points. The sums over the Fermi surface are at 300 K, without spin–orbit coupling. The plasma frequency is Drude's, unscreened. All electrons are taken to have one mean free path λ, which isn't calculated. Correlations that make electrons heavier are left out."], "structure": {"cell": {"a": 4.28, "c": 12.853}, "sites": [["Au", "4f", "1/3", "2/3", 0.1368], ["Ga", "4f", "1/3", "2/3", 0.5652], ["Sn", "2b", 0, 0, 0.25]], "relaxed_in": "r²SCAN", "starting_structure": "a calculated one, made by putting other elements into a structure from the Materials Project or the Crystallography Open Database and relaxing it with the learned potential PET-OMat"}, "values": {"plasma_frequency_eV": 6.54, "rms_fermi_velocity_1e5_m_per_s": 10.7, "resistivity_times_mean_free_path_1e-16_ohm_m2": 12.7, "lowest_plasma_frequency_eV": 4.79, "highest_plasma_frequency_eV": 7.26, "resistivity_times_mean_free_path_along_best_axis_1e-16_ohm_m2": 10.3, "resistivity_times_mean_free_path_along_worst_axis_1e-16_ohm_m2": 24.4}, "ground_state": {"method": "r²SCAN", "program": "dft", "energy_above_hull_meV_per_atom": 0, "magnetic_order": "none"}, "notes_on_the_results": {"notes": ["The plasma frequency is 7.26 eV in the ab plane and 4.79 along c, with a root mean square of 6.54. On their own k-mesh, these sums have 0.29 states per eV and atom at the Fermi level.", "The resistivity times λ is 10.3 × 10⁻¹⁶ Ω m² in the ab plane and 24.4 along c, with a harmonic mean of 12.7."]}, "run_times": {"this_property": ["r²SCAN single point with band energies, 2 runs (10 atoms, 243 k-points): 16 s (bands at 48 k-points) and 19 s (bands at 81 k-points) on 4 vCPUs (AMD EPYC).", "r²SCAN single point with band energies, 5 runs (10 atoms, 243 k-points): from 10 s (bands at 260 k-points) to 23 s (bands at 320 k-points) on 16 vCPUs (AMD EPYC), summing to 87 s.", "BoltzTraP2, band interpolation and Boltzmann transport, 4 runs (10 atoms, 8 bands): from 13 s (48 irreducible k-points) to 19 s (546 irreducible k-points) on 4 vCPUs (AMD EPYC), summing to 61 s.", "Together these used 30 vCPU-minutes."]}}